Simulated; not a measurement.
{"formula": "Cs3TlTe4", "space_group": "Immm", "property": "electric field gradients and quadrupole couplings", "method": {"name": "r²SCAN+rVV10", "program": "dft", "known_error": "In our tests on 74 crystals, 83 quadrupole couplings of various elements lay typically 10% from the measured ones, and within 25% four times in five, though small ones can be far off."}, "notes": ["The gradients are for atoms at rest. Vzz is the tensor's principal value of largest size. A coupling is the size of eQVzz/h, for the isotope's tabulated quadrupole moment Q (Stone, IAEA, INDC(NDS)-0833, 2021). A site's number counts its element's sites in the structure's order.", "Spin–orbit coupling is left out, which can move the gradients at and beside Tl and Te. In our tests it moved some heavy elements' by next to nothing, and Bi's in Bi₂Se₃ by over half.", "We haven't compared a gradient at Tl with measurement, so the known error doesn't cover it."], "caution": "The crystal's structure or ground state is in some doubt; see the notes after the results.", "structure": {"cell": {"a": 5.594, "b": 6.98, "c": 20.513}, "sites": [["Cs", "2a", 0, 0, 0], ["Cs", "4j", 0.5, 0, 0.2983], ["Tl", "2c", 0.5, 0.5, 0], ["Te", "8l", 0, 0.3004, 0.3786]], "relaxed_in": "r²SCAN+rVV10", "starting_structure": "a calculated one from the Alexandria database"}, "values": {"sites": {"Cs1": {"Vzz_1e21_V_per_m2": 4.66, "asymmetry": 0.34, "Vzz_axis": "along b", "isotope": "133Cs", "quadrupole_coupling_size_MHz": 0.386, "highest_NQR_line_MHz": 0.082}, "Cs2": {"Vzz_1e21_V_per_m2": 1.27, "asymmetry": 0.19, "Vzz_axis": "along a", "isotope": "133Cs", "quadrupole_coupling_size_MHz": 0.105, "highest_NQR_line_MHz": 0.022}, "Tl": {"Vzz_1e21_V_per_m2": 33.0, "asymmetry": 0.06}, "Te": {"Vzz_1e21_V_per_m2": 78.5, "asymmetry": 0.11}}}, "ground_state": {"method": "r²SCAN+rVV10", "program": "dft", "energy_above_hull_meV_per_atom": 91, "magnetic_order": "none"}, "notes_on_the_results": {"notes": ["The remaining notes are on the crystal's structure and ground state.", "In r²SCAN+rVV10, a gap as narrow as this crystal's is often half the real one, or less."]}, "run_times": {"this_property": ["r²SCAN+rVV10 single point with electric field gradients (8 atoms, 144 k-points): 24 s on 4 vCPUs (Intel Xeon)."]}}